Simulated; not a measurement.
{"formula": "NaSi2O4(OH)·H2O", "space_group": "Fdd2", "property": "elastic stiffness", "method": {"name": "r²SCAN, from the stresses under strains of about 1% with the atoms relaxed, at 0 K", "program": "dft", "known_error": "In our tests of r²SCAN on semiconductors and insulators without moments, the bulk modulus was typically 6% from the measured one (167 crystals), and the shear modulus 4%, mostly too high (57)."}, "notes": ["The constants are the independent ones, in Voigt's notation, with x along a and y in the plane of a and b.", "The first three moduli are a polycrystal's, as Hill's means of Reuss's and Voigt's bounds, and they give the sound speeds and the Debye temperature. The hydrostatic bulk modulus is a single crystal's, in the limit of zero pressure. The minimum conductivity is Cahill's estimate of what vibrations alone would carry in the same solid fully disordered, at high temperature, and isn't the crystal's.", "An elastically stable crystal can still have unstable vibrations.", "The remaining notes are on the crystal's structure and ground state.", "The gap in r²SCAN is typically 20 to 30% too narrow, by our tests."], "values": {"bulk_modulus_GPa": 47.7, "shear_modulus_GPa": 28.6, "young_modulus_GPa": 71.5, "poisson_ratio": 0.25, "elastically_stable": true, "elastic_constants_GPa": {"C11": 61.6, "C12": 51.6, "C13": 19.2, "C22": 117, "C23": 30.2, "C33": 80.1, "C44": 24.9, "C55": 21.9, "C66": 58.5}, "density_g_per_cm3": 2.29, "hydrostatic_bulk_modulus_GPa": 44.1, "bulk_modulus_bounds_GPa": [44.1, 51.2], "shear_modulus_bounds_GPa": [25.6, 31.6], "universal_anisotropy_index": 1.3, "bulk_over_shear_modulus": 1.67, "young_moduli_along_x_y_z_GPa": [38.4, 71.5, 71.4], "linear_compressibilities_along_x_y_z_per_TPa": [13.0, 0.44, 9.2], "longitudinal_sound_speed_km_per_s": 6.12, "transverse_sound_speed_km_per_s": 3.53, "mean_sound_speed_km_per_s": 3.92, "debye_temperature_K": 529, "minimum_lattice_thermal_conductivity_W_per_m_K": 1.5}, "measured": ["Measured: density 2.26 g/cm³ (grumantite, X-ray density from cell).", "Measured: density 2.21 g/cm³ (grumantite).", "Measured: density 2.264 g/cm³ (grumantite, from X-ray cell)."], "structure": {"cell": {"a": 15.946, "b": 18.212, "c": 7.114}, "sites": [["Na", "16b", 0.1103, 0.0119, 0], ["H", "16b", 0.0038, 0.38, 0.6066], ["H", "16b", 0.0159, 0.3866, 0.3888], ["H", "16b", 0.0889, 0.4254, 0.1708], ["Si", "16b", 0.0249, 0.1588, 0.5127], ["Si", "16b", 0.1038, 0.2735, 0.7588], ["O", "16b", 0.0087, 0.4154, 0.5055], ["O", "16b", 0.0147, 0.3139, 0.8096], ["O", "16b", 0.0432, 0.3536, 0.1705], ["O", "16b", 0.0785, 0.0861, 0.4555], ["O", "16b", 0.0918, 0.2247, 0.5682], ["O", "16b", 0.1196, 0.4745, 0.1868]], "relaxed_in": "r²SCAN", "starting_structure": "a measured one from the Crystallography Open Database"}, "ground_state": {"method": "r²SCAN", "program": "dft", "energy_above_hull_meV_per_atom": 0, "magnetic_order": "none"}, "run_times": {"this_property": ["r²SCAN relaxation in a fixed cell for the elastic constants, 7 runs (48 atoms, 32 k-points): from 24 s (4 steps) to 47 s (7 steps) on 16 vCPUs (AMD EPYC), summing to 4.9 min."]}}